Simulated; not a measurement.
{"formula": "Sr6Si2O", "space_group": "P2_1/c", "property": "orbital make-up of the electronic states", "method": {"name": "r²SCAN, with Löwdin's projections of the states", "program": "our DFT code", "known_error": "In our tests on 61 crystals, our DFT code and VASP agreed within 0.05 eV on a centre and 1 point on a share nine times in ten, but another choice of orbitals often changes a share by 10 to 60% of itself, and typically moves a centre by 0.1 eV, or by 0.3 for an early metal's d and 0.7 for a metal's p."}, "notes": ["Our DFT code projects the states on free atoms' orbitals, made orthogonal by Löwdin's method, and our own script averages over energy, so counts and shares are approximate.", "A shell's centre is the mean energy of the middle 80% of its filled states, over all its element's atoms, and its marks are the means around their 10% and 90% points. Its count includes its share of the bonds, so a formally empty shell has one too.", "What a shell has below the lowest energy that is counted, as in the 2s bands of N, O and F, is left out, so its count can be short.", "Energies are from the valence-band top, and states are counted down to −12 eV. A shell may have gaps between its marks, so its centre is a mean and needn't be a level. Weight in a distant band can pull a mark far out, and the centre too.", "The shares of the highest filled and the lowest empty state are means over any states that are degenerate with them. Those within 0.3 eV can differ, since a flatter band nearby can outweigh that state.", "The rest of the states lies in shells that aren't named, such as most elements' outer s, or in no orbital, as between the atoms. Most metals' empty p shells aren't projected on, so their neighbours' counts and shares take in part of that weight.", "The empty d shell of Sr is projected on for the shares, and not for the counts.", "The d shell of Sr is wide enough to take in part of the neighbours' states, so its weight in the filled states can be too high."], "caution": "The crystal's structure or ground state is in some doubt; see the notes after the results.", "structure": {"cell": {"a": 7.205, "b": 7.627, "c": 12.574, "beta": 124.84}, "sites": [["Sr", "4e", 0.1511, 0.0254, 0.2421], ["Sr", "4e", 0.2358, 0.7052, 0.0486], ["Sr", "4e", 0.3409, 0.1868, 0.0482], ["Si", "4e", 0.2692, 0.0672, 0.7503], ["O", "2a", 0, 0, 0]], "relaxed_in": "r²SCAN", "starting_structure": "a calculated one from the Alexandria database"}, "values": {"filled_shells": {"Si 3p": {"electrons_per_atom": 4.4, "centre_eV": -1.45, "lower_mark_eV": -2.3, "upper_mark_eV": -0.9}, "O 2p": {"electrons_per_atom": 5.4, "centre_eV": -4.45, "lower_mark_eV": -4.5, "upper_mark_eV": -4.2}}, "shares_within_0.3_eV_of_the_valence_band_top_percent": {"Sr 4d": 63, "Si 3p": 10, "O 2p": 2, "the rest": 26}, "shares_within_0.3_eV_of_the_conduction_band_bottom_percent": {"Sr 4d": 77, "Si 3p": 4, "O 2p": 1, "the rest": 18}, "shares_of_the_highest_filled_state_percent": {"Sr 4d": 66, "Si 3p": 8, "O 2p": 4, "the rest": 22}, "shares_of_the_lowest_empty_state_percent": {"Sr 4d": 77, "O 2p": 4, "Si 3p": 2, "the rest": 18}}, "ground_state": {"method": "r²SCAN", "program": "our DFT code", "energy_above_hull_meV_per_atom": 72, "magnetic_order": "none", "kind_of_order_is_decided_in_this_method": false}, "notes_on_the_results": {"notes": ["The remaining notes are on the crystal's structure and ground state.", "A rougher run with a net moment of 2 μB held in the primitive cell lay 6.3 meV per atom lower, so a state with moments probably lies lower.", "In r²SCAN, a gap as narrow as this crystal's is often half the real one, or less."]}, "run_times": {"this_property": ["Our DFT code, r²SCAN single point with density of states, 2 runs (18 atoms, 48 k-points, 384-point k-mesh for the density of states): 65 to 72 s each on 16 vCPUs (AMD EPYC).", "Of these, the runs added for the analysis of the shells (methods run: r²SCAN) used 19 vCPU-minutes.", "Of these, the runs added for the analysis of the band edges (methods run: r²SCAN) used 17 vCPU-minutes.", "A calculation may also rest on runs that weren't added for it."]}}